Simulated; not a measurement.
{"formula": "Ni2Rh3Ir", "space_group": "P4/mmm", "property": "magnetic ground state among collinear orders", "method": {"name": "r²SCAN", "program": "dft", "known_error": "On metals of V to Ni other than oxides and halides in our tests, it told rightly whether a magnet has a net moment or is an antiferromagnet in 82 of 96, made strong magnets' net moments 14% too large on average, and gave moments to 13 of 22 that have no magnetic order. Its competing phases and elements may have used any of our builds. Put on one zero, their energies agreed within 0.13 meV per atom in nine of ten, but about one magnetic run in fifty ended in another state."}, "notes": ["The moments are spins alone, and a site's is that within a sphere whose radius is about 0.4 of its atom's shortest bond.", "A label such as Rh1 counts that element's sites, in the structure's order.", "The values with spin–orbit coupling rest on a further run, with no atom moved and the spins started along c. All the others leave it out.", "Plain r²SCAN's moments in the antiferromagnetic metals that we tested were about right where the measured ones are large, but 1 to 2 μB too high where those are about 2 μB or less. Plain r²SCAN also gives moments, small or large, to many metals that have no magnetic order.", "The magnetic orders were compared without spin–orbit coupling, which is strong on Rh, and can change which is lowest."], "caution": "Some of these results are doubtful; see the notes after them.", "values": {"magnetic_order": "antiferromagnetic", "kind_of_order_is_decided_in_this_method": false, "net_moment_μB_per_formula_unit": 0.0, "site_moments_μB": {"Ni": [0.98, -0.98], "Rh1": [0.92, -0.92], "Rh2": [0.35, -0.35]}, "with_spin_orbit": {"sizes_of_spin_moments_μB": {"Ni": 0.98, "Rh": {"from": 0.35, "to": 0.92}}}, "without_it_on_the_same_k_points": {"sizes_of_spin_moments_μB": {"Ni": 0.99, "Rh": {"from": 0.36, "to": 0.94}}}, "list_of_orders": [{"order": "the ground state's order (spins opposed in none of the Ni–Rh1 pairs at 2.58 Å, none of the Ni–Ni pairs at 2.67 Å, 1/5 of the Rh2–Rh2 pairs at 3.78 Å and all of the Ni–Ni pairs at 7.39 Å)", "energy_meV_per_magnetic_atom": -3.2}, {"order": "parallel spins", "energy_meV_per_magnetic_atom": 0}, {"order": "spins opposed in all of the Ni–Ni pairs at 2.67 Å and none at 7.39 Å (0.7 μB on Ni and no moment on Rh)", "energy_meV_per_magnetic_atom": 40}]}, "structure": {"cell": {"a": 2.669, "c": 10.897}, "sites": [["Ni", "2g", 0, 0, 0.1609], ["Rh", "1c", 0.5, 0.5, 0], ["Rh", "2h", 0.5, 0.5, 0.3262], ["Ir", "1b", 0, 0, 0.5]], "relaxed_in": "r²SCAN", "starting_structure": "a calculated one from the Alexandria database"}, "ground_state": {"method": "r²SCAN", "program": "dft", "energy_above_hull_meV_per_atom": 41}, "notes_on_the_results": {"notes": ["By their coarse meshes of k-points, the list's energies can be several meV off.", "The magnetic order is undecided, since the lowest states are too close to rank with confidence. One of them has a net moment of 3.1 μB per formula unit, and the values are for another. Spins are parallel out to 7.03 Å, and opposed in all of the Ni–Ni pairs at 7.39 Å and in none at 7.55 Å. That leaves out the Rh atoms with smaller moments. The spins form (001) layers 1.8 to 7.4 Å apart, three up and three down.", "This is the lowest state found from 15 collinear starts. The list's distances and energies, per magnetic atom, are from rougher runs with fewer k-points, on the structure relaxed from parallel spins. With the full k-points, and relaxed only where that promised a gain, this state lies 0.8 meV per magnetic atom below parallel spins. Relaxing this order promised next to no gain, so its structure is the one to which the parallel start relaxed. The list leaves out further states, from +46 up. The atoms that count as magnetic here are all of the Ni and 1/3 of the Rh."]}}